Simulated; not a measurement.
{"formula": "CeAsO4", "space_group": "P2_1/c", "property": "a calculation that gave no result", "of": {"calculation": "a slab", "settings": {"faces": 3, "most_electrons": 3000, "hybrid_electrons": 1650, "states": true, "thickness": 12, "hybrid": true}}, "method": {"name": "a slab, for the crystal as relaxed in r²SCAN+U (U = 1 eV on Ce)", "program": "dft"}, "notes": ["The remaining notes are on the crystal's structure and ground state.", "A real form can lie above another if it is made at high pressure or temperature. DFT can also misrank two forms, as r²SCAN puts rutile above anatase, and hcp Co above bcc.", "In our tests on UO₂, CeO₂ and CeF₃, the gap in r²SCAN+U was about 1 to 3 eV too narrow (against the measured gaps in Chen and Kaltsoyannis, J. Phys. Chem. C 126, 11426, 2022; Lukens et al., Chemical Science, 2023; and Itoh et al., Journal of Luminescence, 2009).", "r²SCAN+U can choose the wrong magnetic order, or give one to a crystal that really has none."], "caution": "The crystal's structure or ground state is in some doubt; see the notes after the results.", "structure": {"cell": {"a": 6.739, "b": 7.185, "c": 8.397, "beta": 126.37}, "sites": [["Ce", "4e", 0.1829, 0.153, 0.2817], ["As", "4e", 0.3115, 0.6632, 0.1971], ["O", "4e", 0.1093, 0.6575, 0.6104], ["O", "4e", 0.1785, 0.0027, 0.7471], ["O", "4e", 0.3443, 0.6085, 0.0178], ["O", "4e", 0.3941, 0.2141, 0.1174]], "relaxed_in": "r²SCAN+U (U = 1 eV on Ce)", "starting_structure": "a measured one from the Crystallography Open Database"}, "ground_state": {"method": "r²SCAN+U", "program": "dft", "energy_above_hull_meV_per_atom": 6, "magnetic_order": "ferromagnetic", "kind_of_order_is_decided_in_this_method": false}, "notes_on_the_results": {"notes": ["It was stopped before it finished.", "The remaining notes are on the crystal's structure and ground state.", "The crystal lies 6 meV per atom above another structure of this formula, one from the Materials Project in space group P2_1/c, which starts out like this one and relaxes to a lower minimum.", "The magnetic order is undecided, since the lowest states are too close to rank with confidence.", "The gap depends on the order: in r²SCAN+U and on the same k-points, another state, with opposed spins and no net moment, has a gap that is 0.05 eV wider.", "The lower structure of this formula is probably the crystal itself, calculated on other k-points, so the energy above the hull may be only their error."]}, "run_times": {"this_calculation": ["The learned potential PET-OMat, first guess at the structure, which DFT may not use (24 atoms): 12 s on 4 vCPUs (AMD EPYC).", "The learned potential PET-OMat, screening and relaxations of candidate slabs, 4 runs: from 2.6 min (at most 96 atoms, 1 face) to 11 min (at most 96 atoms, 14 faces) on 16 vCPUs, summing to 21 min.", "r²SCAN+U single point, 4 runs (24 atoms, spin-polarised): from 47 s (36 k-points) to 10 min (720 k-points) on 16 vCPUs (Intel Xeon), summing to 14 min.", "r²SCAN+U single point with band energies (24 atoms, 3×3×3 k-mesh, bands at 1 k-point, spin-polarised): 68 s on 4 vCPUs (Intel Xeon).", "r²SCAN+U relaxation in a fixed cell, 3 runs (24 atoms, spin-polarised): from 5.7 min (36 k-points, 5 steps) to 14 min (54 k-points, 6 steps) on 16 vCPUs, summing to 30 min.", "r²SCAN+U relaxation in a fixed cell, 5 runs (48 atoms, spin-polarised, cell with vacuum): from 2.0 h (36 k-points, 5 steps) to 3.3 h (9 k-points, 12 steps) on 32 vCPUs, summing to 13 h.", "r²SCAN+U relaxation in a fixed cell, with its SCF unconverged, 8 runs (spin-polarised, cell with vacuum): from 7.5 min (48 atoms, 9 k-points) to 86 min (48 atoms, 36 k-points, 3 steps) on 16 vCPUs, summing to 3.5 h.", "HSE06 single point with band energies (24 atoms, 3×3×3 k-mesh, bands at 5 k-points, spin-polarised): 25 min on 16 vCPUs (AMD EPYC).", "r²SCAN+U relaxation in a fixed cell, unfinished, 3 runs (72 atoms, spin-polarised, cell with vacuum): from 5.0 h to 5.0 h (both of those: 6 k-points) on 32 vCPUs (Intel Xeon), summing to 15 h.", "r²SCAN+U single point, with its SCF unconverged, 2 runs (48 atoms, 72 k-points, spin-polarised, cell with vacuum): 55 to 76 min each on 32 vCPUs (Intel Xeon).", "r²SCAN+U single point, out of memory (48 atoms, 72 k-points, spin-polarised, cell with vacuum): 6 s on 32 vCPUs (Intel Xeon).", "Together these used 1061 vCPU-hours."]}}